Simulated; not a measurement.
{"formula": "CsNdZnTe3", "space_group": "Cmcm", "property": "lattice thermal conductivity", "of": {"temperature_K": 300}, "method": {"name": "the phonons' Boltzmann equation with three-phonon, four-phonon and isotope scattering, and wave-like tunnelling between branches, on forces from r²SCAN+rVV10", "program": "Our DFT code, phono3py 4.13 and FourPhonon 1.3, with our own scripts for the force constants", "known_error": "In our test of r²SCAN near 300 K on 44 crystals that are bonded in three dimensions, it lay typically 13% above single crystals' measured values and 50% above polycrystals', and one in ten was off by a factor of 2."}, "notes": ["The conductivity is a mean over directions, for the perfect lattice as it is at 0 K, whether or not that survives to this temperature.", "The force constants were fitted to the forces in 118 randomly displaced supercells, with Born charges found by perturbation theory in our DFT code with r²SCAN.", "The strongest bonds set the cubic forces' share, which says little of a loosely held atom.", "The carriers' medians are weighted by the heat that each mode carries, and that of the free path needn't be the product of the other two. These medians follow whichever modes still carry the heat, so more scattering can raise them.", "The carriers' speed along a direction is only its part that way, and the figures that name no direction are of the mean.", "Branches are counted from the lowest at each wavevector.", "The phonons' mesh has 750 wavevectors, and a listed mode's share of the heat is that of all its equivalent wavevectors together. The modes nearest Γ also stand for the longer waves that the mesh misses, so their shares, and those of the lowest frequencies, depend on the mesh.", "Tunnelling between branches is in the conductivity, and is left out of the shares of the heat and of the medians.", "The 4f levels of Nd, which scatter phonons and hold heat in a real crystal, are left out.", "An element's sites are numbered in the order in which the structure lists them.", "Wavevectors q are in the reciprocal axes of the conventional cell. After ≡ comes the shortest equivalent one.", "Our tests of these vibrations against measurement had no crystal with a partly filled 4f shell in the core.", "The values leave out spin–orbit coupling.", "The remaining notes are on the crystal's structure and ground state.", "Nd is calculated as trivalent, with its 4f electrons held in the core, so their moment and levels are left out. Its PAW file is pslibrary's, regenerated with an added f projector that was set by agreement with VASP.", "The gap in r²SCAN+rVV10 is typically 20 to 30% too narrow, by our tests.", "With spin–orbit coupling a gap in r²SCAN+rVV10 is usually too narrow, so it needn't be nearer the real one than the gap without.", "The ground state's values with spin–orbit coupling are our DFT code's without it, plus the changes that VASP finds in r²SCAN, since our DFT code can't add it with our PAW files that hold 4f electrons in the core."], "caution": "Some of these results are doubtful; see the notes after them.", "structure": {"cell": {"a": 4.471, "b": 16.694, "c": 11.918}, "sites": [["Cs", "4c", 0, 0.2574, 0.25], ["Nd", "4a", 0, 0, 0], ["Zn", "4c", 0, 0.5407, 0.25], ["Te", "4c", 0, 0.9418, 0.25], ["Te", "8f", 0, 0.3736, 0.5635]], "relaxed_in": "r²SCAN+rVV10", "starting_structure": "a measured one from the Crystallography Open Database"}, "values": {"conductivity_W_per_m_K": 0.94, "conductivity_by_axis_W_per_m_K": {"a": 1.5, "b": 0.4, "c": 0.88}, "isotopically_pure_conductivity_W_per_m_K": 0.94, "conductivity_in_100_nm_grains_W_per_m_K": 0.79, "conductivity_by_axis_within_one_100_nm_grain_W_per_m_K": {"a": 1.3, "b": 0.33, "c": 0.78}, "frequency_below_which_heat_is_carried_in_100_nm_grains_cm-1": {"50%": 34, "90%": 102}, "percent_of_heat_by_the_lowest_three_branches_in_100_nm_grains": 47, "lattice_thermal_diffusivity_mm2_per_s": 0.86, "isochoric_heat_capacity_MJ_per_m3_K": 1.09, "heat_carriers": {"median_free_path_nm": 12, "median_speed_km_per_s": 1.3, "median_lifetime_ps": 9.6, "percent_of_heat_capacity_that_carries_half_the_heat": 2.7}, "heat_carriers_along_the_best_direction": {"median_speed_km_per_s": 1.2, "median_lifetime_ps": 9.9, "percent_of_heat_capacity_that_carries_half_the_heat": 1.7}, "heat_carriers_along_the_worst_direction": {"median_speed_km_per_s": 0.8, "median_lifetime_ps": 13, "percent_of_heat_capacity_that_carries_half_the_heat": 0.46}, "frequency_below_which_heat_is_carried_cm-1": {"50%": 31, "90%": 86}, "percent_of_heat_by_frequency_cm-1": {"0 to 20": 26, "20 to 40": 38, "40 to 60": 15, "60 to 80": 9, "80 to 100": 3, "100 to 120": 2, "120 to 140": 2, "over 140": 4}, "percent_of_heat_by_branch": {"1": 17, "2": 19, "3": 17, "4": 10, "5": 7, "6": 2, "7 to 36": 29}, "modes_that_carry_the_most_heat": [{"branch": 3, "at": "q = (1/15, 0, 0)", "equivalent_wavevectors": 2, "frequency_cm-1": 15, "speed_km_per_s": 3.0, "lifetime_ps": 60, "percent_of_heat": 3.0}, {"branch": 2, "at": "q = (1/15, 0, 1/5)", "equivalent_wavevectors": 4, "frequency_cm-1": 15, "speed_km_per_s": 1.8, "lifetime_ps": 50, "percent_of_heat": 1.6}, {"branch": 3, "at": "q = (1/15, 1/5, 0)", "equivalent_wavevectors": 4, "frequency_cm-1": 18, "speed_km_per_s": 2.8, "lifetime_ps": 21, "percent_of_heat": 1.6}, {"branch": 3, "at": "q = (0, 1/5, 0)", "equivalent_wavevectors": 2, "frequency_cm-1": 9, "speed_km_per_s": 2.1, "lifetime_ps": 74, "percent_of_heat": 1.4}, {"branch": 2, "at": "q = (1/15, 0, 0)", "equivalent_wavevectors": 2, "frequency_cm-1": 9, "speed_km_per_s": 1.7, "lifetime_ps": 73, "percent_of_heat": 1.2}, {"branch": 2, "at": "q = (0, 0, 1/5)", "equivalent_wavevectors": 2, "frequency_cm-1": 10, "speed_km_per_s": 1.7, "lifetime_ps": 58, "percent_of_heat": 1.1}, {"branch": 2, "at": "q = (1/15, 1/5, 1/5)", "equivalent_wavevectors": 8, "frequency_cm-1": 16, "speed_km_per_s": 1.6, "lifetime_ps": 24, "percent_of_heat": 1.1}, {"branch": 2, "at": "q = (1/15, 1/5, 0)", "equivalent_wavevectors": 4, "frequency_cm-1": 9, "speed_km_per_s": 1.5, "lifetime_ps": 49, "percent_of_heat": 1.1}], "heat_capacity_weighted_anharmonic_linewidth_percent_of_frequency": 2.8, "cubic_forces_at_classical_thermal_displacements_percent_of_harmonic": 22, "four_phonon_percent_of_heat_carrying_phonons_scattering": 11, "tunnelling_percent_of_conductivity": 10}, "ground_state": {"method": "r²SCAN+rVV10", "program": "our DFT code", "energy_above_hull_meV_per_atom": 0, "magnetic_order_without_4f_moments": "none"}, "notes_on_the_results": {"notes": ["The conductivity would be 12% higher without four-phonon scattering, and 2% lower in the relaxation-time approximation.", "Our own correction for the longest sound waves, which phono3py's mesh samples poorly, gives 7% of the conductivity.", "The grains' walls are taken to scatter every phonon. The conductivity in grains includes 0.09 W/(m K) of tunnelling, which was calculated again with the walls' scattering added to the modes' widths. The values by axis within one grain include tunnelling.", "Tunnelling isn't calculated again for the mean values without four-phonon scattering and with one isotope of each element, but is held at 0.09 W/(m K).", "By the fitted force constants, the lowest optical mode at Γ is 24 cm⁻¹, with 41% of its kinetic energy on Te (28% on Te2 and 13% on Te1), 29% on Nd and 29% on Cs; and the lowest mode of the waves that double the cell, at the zone-boundary point q = (1, 0, 0) ≡ (0, 1, 0), is 13 cm⁻¹, moving the atoms mostly along c, with 53% of its kinetic energy on Te (33% on Te2 and 20% on Te1), 24% on Nd and 14% on Cs. Under 40 cm⁻¹ the fit can be off by tens of cm⁻¹, and can hide a weak instability. A mode can be low because its atoms are heavy, so these shares needn't show which atom is held most loosely.", "A separate calculation of its harmonic spectrum, by frozen waves, found no imaginary mode at its own wavevectors.", "The remaining notes are on the crystal's structure and ground state.", "The ground state's band edges weren't searched for again with spin–orbit coupling, so its gap with that may be too wide."]}, "run_times": {"this_property": ["Drawing of randomly displaced supercells: 1 s on 4 vCPUs (AMD EPYC).", "Our DFT code, r²SCAN+rVV10 single point, 122 runs: from 13 s (48 atoms, 4 k-points) to 42 s (60 atoms, 8 k-points) on 16 vCPUs, summing to 43 min.", "Our DFT code, r²SCAN DFPT permittivity and Born charges with their ground state (12 atoms, 48 k-points, 256-point k-mesh for the field's response in a reduced basis): 4.5 min on 16 vCPUs (AMD EPYC).", "phono3py and FourPhonon, phonon Boltzmann transport with three-phonon scattering and randomly sampled four-phonon processes, after a fit of force constants to given forces (12 atoms, 750 three-phonon q-points): 4.4 min on 16 vCPUs (Intel Xeon).", "Together these used 14 vCPU-hours."]}}